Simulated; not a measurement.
{"formula": "Nb3O7F", "space_group": "Cmmm", "property": "electric field gradients and quadrupole couplings", "method": {"name": "r²SCAN", "program": "dft", "known_error": "In our tests on 74 crystals, 83 quadrupole couplings of various elements lay typically 10% from the measured ones, and within 25% four times in five, though small ones can be far off."}, "notes": ["The gradients are for atoms at rest. Vzz is the tensor's principal value of largest size. A coupling is the size of eQVzz/h, for the isotope's tabulated quadrupole moment Q (Stone, IAEA, INDC(NDS)-0833, 2021). A site's number counts its element's sites in the structure's order.", "The remaining notes are on the crystal's structure and ground state.", "The gap in r²SCAN is typically 20 to 30% too narrow, by our tests."], "caution": "Some of these results are doubtful; see the notes after them.", "values": {"sites": {"Nb1": {"Vzz_1e21_V_per_m2": 20.9, "asymmetry": 0.1, "Vzz_axis": "along c (towards a neighbouring F)", "isotope": "93Nb", "quadrupole_coupling_size_MHz": 162, "highest_NQR_line_MHz": 26.9}, "Nb2": {"Vzz_1e21_V_per_m2": -12.1, "asymmetry": 0.14, "Vzz_axis": "along c (towards a neighbouring O)", "isotope": "93Nb", "quadrupole_coupling_size_MHz": 93.7, "highest_NQR_line_MHz": 15.6}, "O1": {"Vzz_1e21_V_per_m2": 2.86, "asymmetry": 0.48, "isotope": "17O", "quadrupole_coupling_size_MHz": 1.77, "highest_NQR_line_MHz": 0.509}, "O2": {"Vzz_1e21_V_per_m2": 0.7, "asymmetry": 0.79, "isotope": "17O", "quadrupole_coupling_size_MHz": 0.432, "highest_NQR_line_MHz": 0.118}, "O3": {"Vzz_1e21_V_per_m2": -4.53, "asymmetry": 0.85, "isotope": "17O", "quadrupole_coupling_size_MHz": 2.8, "highest_NQR_line_MHz": 0.76}, "O4": {"Vzz_1e21_V_per_m2": -0.51, "asymmetry": 0.4, "isotope": "17O", "quadrupole_coupling_size_MHz": 0.317, "highest_NQR_line_MHz": 0.092}, "F": {"Vzz_1e21_V_per_m2": 10.0, "asymmetry": 0.11}}}, "structure": {"cell": {"a": 3.836, "b": 20.79, "c": 3.923}, "sites": [["Nb", "2a", 0, 0, 0], ["Nb", "4i", 0, 0.184, 0], ["O", "2b", 0.5, 0, 0], ["O", "4i", 0, 0.0928, 0], ["O", "4i", 0, 0.2904, 0], ["O", "4j", 0, 0.1844, 0.5], ["F", "2d", 0, 0, 0.5]], "relaxed_in": "r²SCAN", "starting_structure": "a calculated one from the Materials Project"}, "ground_state": {"method": "r²SCAN", "program": "dft", "energy_above_hull_meV_per_atom": 76, "magnetic_order": "none"}, "notes_on_the_results": {"notes": ["By Löwdin's projections, Nb1's d orbitals hold 2.91 electrons, and dxy + dx²−y² − (dxz + dyz)/2 − dz² is +0.23, with z along the axis of Vzz; Nb2's d orbitals hold 2.96 electrons, and dxy + dx²−y² − (dxz + dyz)/2 − dz² is −0.09, with z along the axis of Vzz. These counts move charge from anions to cations, so they compare only between sites with like neighbours, and to about 0.03 electron. A positive imbalance makes Vzz more positive, but uneven p orbitals, which aren't counted, often outweigh it.", "Where the asymmetry is near 1, Vzz's sign and axis say little.", "The remaining notes are on the crystal's structure and ground state.", "Another structure of this formula, one built by analogy with a form of Np₃O₇F, in space group Cm, lies 75 meV per atom below the crystal."]}, "run_times": {"this_property": ["r²SCAN single point with electric field gradients (11 atoms, 240 k-points): 20 s on 4 vCPUs (Intel Xeon).", "r²SCAN single point (11 atoms, 240 k-points): 21 s on 4 vCPUs (Intel Xeon).", "Together these used 2.7 vCPU-minutes."]}}